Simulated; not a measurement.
{"formula": "Pr2Ti3O8Cl2", "space_group": "Pbcn", "property": "refractive index and optical absorption", "method": {"name": "r²SCAN by independent particles, moved to HSE06's gap, without excitons, local fields, phonons or spin–orbit coupling", "program": "our DFT code", "known_error": "We have no test with 4f electrons held in the core, and in our tests on 54 other crystals with direct gaps over 1.2 eV, it missed the refractive index measured below the gap by 3% on average."}, "notes": ["The 4f electrons of Pr are held in the core, so every transition from or to them is missing, and the real crystal can absorb light below these onsets.", "The onsets share the error of HSE06's gap. In our tests on 35 oxides of early transition metals to which it gave over 4 eV, HSE06's gap was always wider than the measured one, mostly an edge of absorption, by 1.0 eV on average.", "The remaining notes are on the crystal's structure and ground state.", "Pr is calculated as trivalent, with its 4f electrons held in the core, so their moment and levels are left out. Its PAW file is pslibrary's, regenerated with an added f projector that was set by agreement with VASP.", "Pr's filled 4f level can really lie above the anions' bands, and narrow the gap greatly.", "The gap in r²SCAN is usually too narrow, unless a real 4f level lies inside it."], "structure": {"cell": {"a": 14.832, "b": 11.682, "c": 5.051}, "sites": [["Pr", "8d", 0.1613, 0.1377, 0.0218], ["Ti", "4c", 0, 0.5906, 0.25], ["Ti", "8d", 0.1625, 0.4237, 0.1283], ["O", "8d", 0.0766, 0.4552, 0.4377], ["O", "8d", 0.081, 0.3198, 0.9252], ["O", "8d", 0.2202, 0.3, 0.2482], ["O", "8d", 0.237, 0.4693, 0.8291], ["Cl", "8d", 0.0748, 0.1039, 0.5169]], "relaxed_in": "r²SCAN", "starting_structure": "a calculated one from the Materials Project"}, "values": {"refractive_index_at_long_wavelengths": 2.07, "electronic_permittivity": 4.28, "refractive_index_at_589_nm": 2.12, "refractive_index_at_589_nm_by_polarisation": {"along a": 2.12, "along b": 2.1, "along c": 2.14}, "birefringence_at_long_wavelengths": 0.032, "birefringence_at_589_nm": 0.038, "abbe_number": 30, "onset_of_direct_absorption_at_1_per_μm_eV": 4.73, "onset_above_band_gap_eV": 0.02, "onset_of_direct_absorption_at_10_per_μm_eV": 5.3, "direct_absorption_at_589_nm_per_μm": 0, "efficiency_of_an_ideal_solar_cell_0.5_μm_thick_by_direct_absorption_percent": 0.0}, "ground_state": {"method": "r²SCAN", "program": "our DFT code", "energy_above_hull_meV_per_atom": 0, "magnetic_order_without_4f_moments": "none"}, "notes_on_the_results": {"notes": ["Every transition is moved up by 1.18 eV, which makes the least direct gap 4.72 eV, as in HSE06. That is also its band gap, to within 0.02 eV.", "The transition across r²SCAN's least direct gap, at Γ, is weak: its Kane energy 2|p|²/m is 0.35 eV, as a mean over polarisations (0.30 along a, 0.00 along b and 0.75 along c). That is summed over the 2 transitions within about 0.03 eV of the lowest. The first transition at that point whose mean Kane energy is 1 eV or more lies 0.83 eV higher.", "Some polarisation reaches 1 per μm at 4.72 eV, and at 5.17 eV all of them do, a spread of 0.45 eV. By axis, it is first reached at 4.73 eV along a, 5.17 eV along b and 4.72 eV along c.", "Up to 12 eV, the mean ε₂, smoothed by 0.1 eV, has peaks of 5.0 at 6.3 eV and 7.0 at 9.4 eV."]}, "run_times": {"this_property": ["Our DFT code, HSE06 single point with band energies (60 atoms, 6 k-points, bands at 6 k-points): 7.7 min on 32 vCPUs (AMD EPYC).", "Our DFT code, r²SCAN single point with independent-particle optics (60 atoms, 20 k-points, 10-point k-mesh for the optics, 524 bands, k·p interpolation between the k-points): 2.8 min on 16 vCPUs (AMD EPYC).", "Our DFT code, r²SCAN single point with independent-particle optics (60 atoms, 20 k-points, 1 k-point for the optics, 204 empty bands): 72 s on 16 vCPUs (AMD EPYC).", "Together these used 5.2 vCPU-hours."]}}